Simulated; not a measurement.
{"formula": "MnInBr2Cl", "space_group": "P2_1/m", "property": "relaxed structure and formation energy", "method": {"name": "r²SCAN+U+rVV10 (U = 1.7 eV on Mn)", "program": "dft", "known_error": "On oxides and halides with a U in our tests, it missed measured formation enthalpies by 0.03 eV per atom and volumes by 2% on average. Its competing phases and elements may have used any of our builds. Put on one zero, their energies agreed within 0.13 meV per atom in nine of ten, but about one magnetic run in fifty ended in another state."}, "notes": ["The hull is built from a list of measured and predicted phases of these elements, in the same method. Most of those were relaxed by a learned potential and then loosely by DFT, which in a few left the potential's cell as it was.", "The energies of the metals with a U, and of O₂, F₂ and Cl₂, each have a shift that is fitted to measured formation enthalpies.", "A label such as Br1 counts that element's sites, in the structure's order.", "Our list of phases has no other structure of this formula, so none was compared.", "Its gap is called direct or indirect in the zone of the magnetic cell, which is twice as large as the crystal's primitive cell and folds its bands.", "In our tests on five chlorides and bromides, the gap in r²SCAN with a U was up to 1.5 eV too narrow.", "r²SCAN+U+rVV10 can choose the wrong magnetic order, or give one to a crystal that really has none."], "structure": {"cell": {"a": 8.622, "b": 3.933, "c": 8.91, "beta": 104.28}, "sites": [["Mn", "2e", 0.1761, 0.25, 0.1399], ["In", "2e", 0.6434, 0.25, 0.3251], ["Br", "2e", 0.0322, 0.25, 0.8266], ["Br", "2e", 0.6328, 0.25, 0.9106], ["Cl", "2e", 0.3207, 0.25, 0.4166]], "relaxed_in": "r²SCAN+U+rVV10 (U = 1.7 eV on Mn)", "before_relaxation": {"source": "a calculated one from the Alexandria database", "space_group": "P2_1/m", "cell": {"a": 8.985, "b": 3.988, "c": 8.996, "beta": 105.22}, "sites": [["Mn", "2e", 0.1732, 0.25, 0.1389], ["In", "2e", 0.626, 0.25, 0.3208], ["Br", "2e", 0.026, 0.25, 0.8302], ["Br", "2e", 0.6435, 0.25, 0.9143], ["Cl", "2e", 0.3141, 0.25, 0.4127]]}}, "values": {"formation_energy_eV_per_atom": -1.121, "energy_above_hull_meV_per_atom": 45, "band_gap_eV": 3.04, "gap_is_direct": false, "least_direct_gap_eV": 3.29, "density_g_per_cm3": 4.14, "volume_Å3_per_atom": 29.28, "magnetic_order": "antiferromagnetic", "kind_of_order_is_decided_in_this_method": true, "net_moment_μB_per_formula_unit": 0.0, "dimensions_of_bonding": 2, "is_polar": false, "nearest_neighbours_Å": {"Mn–Cl": 2.47, "Mn–Br": 2.67, "In–Cl": 2.98}, "neighbours": {"Mn": "1 Cl at 2.47 Å and 5 Br (2 at 2.67, 2 at 2.73 and 1 at 2.76 Å) [MnClBr₅ octahedron, angles 86 to 95°]", "In": "3 Cl (2 at 2.98 and 1 at 3.09 Å) and 2 Br at 3.39 Å [1 more Br at 3.67 Å]", "Br1": "3 Mn (2 at 2.73 and 1 at 2.76 Å)", "Br2": "2 Mn at 2.67 Å (95° apart) and 2 In at 3.39 Å", "Cl": "1 Mn at 2.47 Å and 3 In (2 at 2.98 and 1 at 3.09 Å)"}, "shortest_distances_of_other_pairs_Å": {"Mn–Mn": 3.93, "In–In": 3.93, "Mn–In": 3.96}, "lowest_mixture_of_other_formulas": [{"formula": "MnInBr3", "space_group": "Pnma", "share_of_atoms": 0.5, "formation_energy_eV_per_atom": -1.054, "structure_is_from": "the Materials Project"}, {"formula": "MnCl2", "space_group": "R-3m", "share_of_atoms": 0.3, "formation_energy_eV_per_atom": -1.635, "structure_is_from": "the Materials Project"}, {"formula": "InBr", "space_group": "Cmcm", "share_of_atoms": 0.2, "formation_energy_eV_per_atom": -0.741, "structure_is_from": "the Materials Project"}], "energy_above_that_mixture_meV_per_atom": 45}, "notes_on_the_results": {"notes": ["DFT reaches this structure both by itself and after a learned potential has taken the relaxation's first steps. No distortion of lower symmetry was looked for, except any that an order of spins or orbitals brings, so the crystal may be unstable against one.", "Through its 5 Br and 1 Cl, Mn shares a face with 1 In, edges with 4 Mn, and corners with 4 In. Through its 2 Br and 3 Cl, In shares a face with 1 Mn, edges with 4 In, and corners with 4 Mn.", "The strongest bonds, judged by their lengths, form layers, and the shortest contact between those is Br–Br at 3.67 Å.", "The formation energy is relative to Mn's fitted energy, fcc In, solid Br₂ and Cl₂'s fitted energy.", "Occupations of the d shells' natural orbitals, out of 1 for each spin, with U = 1.7 eV on Mn: Mn, majority 1.00 × 4, 0.99 and minority 0.10 × 2, 0.03, 0.02 × 2."]}, "run_times": {"relaxation_and_ground_state": ["The learned potential PET-OMat, first guess at the structure, which DFT may not use (10 atoms): 9 s on 4 vCPUs (AMD EPYC).", "r²SCAN+U+rVV10 single point, 9 runs (spin-polarised): from 6 s (10 atoms, 24 k-points, light settings) to 15 s (20 atoms, 12 k-points, light settings) on 4 vCPUs, summing to 78 s.", "r²SCAN+U+rVV10 single point, 5 runs (20 atoms, spin-polarised, light settings): from 4 s (12 k-points) to 8 s (15 k-points) on 16 vCPUs, summing to 28 s.", "r²SCAN+U+rVV10 relaxation, 6 runs (spin-polarised): from 7 s (10 atoms, 24 k-points, 5 steps) to 28 s (20 atoms, 80 k-points, 2 steps) on 16 vCPUs, summing to 79 s.", "r²SCAN+U+rVV10 single point with band energies, 3 runs (20 atoms, 80 k-points, spin-polarised): from 10 s (bands at 10 k-points) to 34 s (bands at 70 k-points) on 16 vCPUs (AMD EPYC), summing to 57 s.", "Together these used 50 vCPU-minutes."]}}